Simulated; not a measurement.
{"formula": "Na3BP2", "space_group": "P2_1/c", "property": "band gap", "method": {"name": "HSE06, without phonons or spin–orbit coupling, but for the values that name the coupling", "program": "dft", "known_error": "In our tests on 150 semiconductors to which it gave 1 to 4 eV, HSE06 missed the measured gap by 0.3 eV on average, and was up to about 1 eV too narrow in ionic ones."}, "notes": ["HSE06's band edges were sought on its k-mesh, at points where the ground state's bands lie at or near their edges, and where its own levels pointed to a narrower gap. So a place that symmetry doesn't fix is usually taken from those bands, and is only rough.", "Coordinates of k are in the reciprocal axes of the conventional cell."], "values": {"band_gap_eV": 2.61, "gap_type": "indirect", "valence_top_at": "zone-boundary point k = (0.5, 0, 0)", "conduction_bottom_at": "Γ", "least_direct_gap_eV": 2.77, "least_direct_gap_at": "near k = (0.33, 0, 0)", "band_gap_with_spin_orbit_eV": 2.61}, "structure": {"cell": {"a": 6.97, "b": 9.227, "c": 9.112, "beta": 110.91}, "sites": [["Na", "4e", 0.2226, 0.0258, 0.3898], ["Na", "4e", 0.2417, 0.0676, 0.9761], ["Na", "4e", 0.2628, 0.7144, 0.1823], ["B", "4e", 0.226, 0.1715, 0.6821], ["P", "4e", 0.002, 0.7241, 0.3644], ["P", "4e", 0.4475, 0.0605, 0.732]], "relaxed_in": "r²SCAN", "starting_structure": "a measured one from the Crystallography Open Database"}, "ground_state": {"method": "r²SCAN", "program": "dft", "energy_above_hull_meV_per_atom": 6, "band_gap_eV": 2.3, "magnetic_order": "none"}, "notes_on_the_results": {"notes": ["Spin–orbit coupling doesn't change the gap in r²SCAN on this structure, and so is taken not to change HSE06's.", "The remaining notes are on the crystal's structure and ground state.", "An estimate puts this formula's other structure higher. It rests on a stored DFT result in the DFT code's r²SCAN+rVV10, shifted by a fit to the scale of the DFT code's r²SCAN. Only the shift depends on a structure that a learned potential relaxed."]}, "run_times": {"this_property": ["HSE06 single point with band energies (24 atoms, 20 k-points, bands at 9 k-points): 35 s on 32 vCPUs (AMD EPYC).", "r²SCAN+SOC single point with band energies (24 atoms, 20 k-points, with a search for the band edges over many further k-points): 26 s on 16 vCPUs (AMD EPYC).", "Together these used 26 vCPU-minutes.", "Of these, the runs added for a study of the band edges with spin–orbit coupling (methods run: r²SCAN+SOC) used 6.9 vCPU-minutes.", "A calculation may also rest on runs that weren't added for it."]}}